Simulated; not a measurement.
{"material": "amorphous SiO₂/largely crystalline HfO₂ with an oxide layer of 75% Ti and 25% In", "family": "dipole layers between amorphous silica and largely crystalline hafnia", "design": {"dopant": "In", "codopant": "Ti", "share": 75}, "added_cations_1e14_per_cm2": {"In": 1.81, "Ti": 5.44}, "method": "Learned potentials made this structure. NEP89 quenched the two films, and PET-MAD relaxed them, and then, with every mass set to 25 u, melted the middle of the stack at 5000 K, held it at 3200 K for 4.5 ps, cooled it to 1400 K in 9 ps and then to 100 K, and relaxed it. r²SCAN at 500 eV (PAW, Γ point, dipole correction) then relaxed it for up to 12 steps, towards 0.12 eV/Å. Atoms tagged 0 stayed where the potentials put them, and those tagged 2 moved as one body. The undoped stacks' and crystalline oxides' values were calculated beforehand in the DFT code, with the same PAW files. A threshold shift is the vacuum step of a blank, which is the same stack with a layer of HfO₂, less this stack's.", "check_against_measurements": "This method missed its check: for six elements, differences between mean shifts were 0.32 V off, where 0.25 was allowed and predicting no change gives 0.44. That supports a large change's direction, and not its size. The other quantities are unchecked. No measured shift was compared for In. Measured with Ti alone, in other stacks: about +0.25 V for 1 nm of its oxide (Maeng et al., Applied Physics Letters 96, 082905, 2010).", "limits": "There is no silicon channel, gate metal or fixed charge, and the layer was put at the interface by hand. The potentials have no explicit long-range electrostatics. PET-MAD's energies favour large dipoles more than r²SCAN's do, so it probably exaggerates differences between layers. The slab's free faces can set its gap. The melt's height is fixed by an assumed volume for each oxide, which the added thickness mostly repeats.", "note": "This is one small glass. Its step scatters from glass to glass by 0.6 to 1.2 V, depending on the layer, so only the mean of many is a prediction. A state's shares are as the DFT code divides it among the atoms, and another division would give other shares.", "zero_of_the_shifts": "The blank only adds HfO₂ to HfO₂, which should shift nothing, yet its vacuum step lies 0.26 ± 0.05 V from that of the stack with no layer, for an unknown cause. So the zero of these shifts is unsure by about that much, and those from the blank were mostly more negative than the measured ones. This layer's mean shift is negative from the blank and positive from the stack with no layer, so the calculation doesn't show which way it moves a threshold.", "threshold_shift_of_all_cells_V": {"mean": -0.133, "standard_error": 0.06, "cells": 127, "mean_from_the_stack_with_no_layer": 0.128}, "r2SCAN": {"vacuum_step_hafnia_less_silica_eV": -1.265, "slab_gap_eV": 3.078, "highest_filled_state_shares": {"O": 0.95, "Si": 0.02, "Hf": 0.01, "In": 0.0, "Ti": 0.02}, "lowest_empty_state_shares": {"O": 0.19, "Si": 0.0, "Hf": 0.03, "In": 0.03, "Ti": 0.74}, "threshold_shift_V": -0.415, "largest_force_left_eV_per_angstrom": 0.39, "dopants": {"In": {"effective_coordination_number": 4.97, "oxygen_bond_angstrom": 2.144, "share_of_its_oxygens_on_Si": 0.18, "share_of_its_oxygens_on_Hf": 0.73}, "Ti": {"effective_coordination_number": 4.27, "oxygen_bond_angstrom": 1.86, "share_of_its_oxygens_on_Si": 0.19, "share_of_its_oxygens_on_Hf": 0.73}}, "Si_O_Si_bridges": 43, "oxygens_on_one_Si": 10, "O_O_bonds": 0}, "structure_from_the_learned_potentials": {"cell_angstrom": [10.5, 10.5, 29.0], "elements": "O O Si O O Si O Si Si O O O Si O O O O O O O O O O Si O O O O O Si Si O Si Si O O O O Si O O O O Si Si O Si Si Si O O Si Si O Si O O O Si O O O Si O Si O O Si O O O Si O O Hf O O O Hf O Hf O O O O O O Hf O O Hf O O O O O Hf O Hf O Hf O Hf O Hf Hf O Hf Hf Hf O Hf O O Hf O O Hf O Hf O Hf O O O O O O O O Hf Hf O Hf O O O O Hf O Hf O O O O O In Ti O Ti O O Ti O O O Ti O Ti O O O O Ti O In O", "tags": "10111001000001111011110001100110010111100010001010000010110100100001101012122121121112211211112112221122221222212121212211221221111211122221121211111111111111111111111", "positions_angstrom": [[6.218, 7.285, 10.928], [4.267, 9.809, 8.758], [6.595, 1.442, 12.82], [7.274, 1.643, 11.35], [2.548, 0.683, 12.923], [1.011, 0.326, 6.711], [6.202, 9.382, 6.838], [7.583, 9.08, 13.078], [4.406, 6.244, 7.18], [1.91, 1.123, 5.61], [3.037, 5.492, 7.571], [6.726, 3.792, 5.15], [10.164, 8.204, 6.598], [1.211, 6.418, 10.003], [10.29, 10.267, 13.554], [0.155, 6.222, 18.275], [8.515, 3.849, 11.436], [7.624, 4.59, 7.568], [1.925, 8.957, 10.045], [1.354, 7.569, 12.267], [5.036, 1.238, 12.38], [3.07, 0.79, 10.408], [8.337, 10.475, 7.829], [10.288, 6.881, 9.14], [7.386, 8.302, 8.877], [1.751, 3.938, 9.273], [8.074, 8.982, 11.506], [5.408, 3.419, 7.432], [9.9, 5.67, 8.134], [3.745, 0.433, 11.872], [4.934, 7.868, 11.869], [10.489, 1.35, 7.417], [3.357, 1.663, 6.136], [1.549, 4.734, 10.641], [8.288, 2.269, 6.497], [9.29, 0.613, 16.184], [2.854, 4.866, 11.518], [0.393, 4.265, 11.585], [7.663, 7.858, 10.408], [9.252, 4.658, 5.646], [2.946, 2.609, 7.417], [0.332, 9.541, 5.985], [3.716, 7.198, 10.837], [2.288, 4.052, 7.746], [7.985, 3.82, 6.178], [8.599, 2.178, 9.132], [7.793, 2.837, 10.421], [4.647, 9.438, 7.217], [2.772, 10.133, 9.303], [0.233, 6.815, 5.963], [1.908, 10.267, 7.935], [6.268, 4.406, 8.421], [8.918, 1.454, 7.735], [4.84, 5.424, 5.814], [9.625, 4.073, 12.626], [10.433, 8.205, 8.213], [4.177, 9.371, 11.813], [6.541, 3.721, 9.828], [7.622, 9.087, 7.492], [9.086, 6.995, 10.232], [4.16, 0.255, 6.364], [5.475, 5.844, 8.388], [2.459, 0.189, 14.479], [4.175, 7.852, 6.97], [10.364, 5.351, 6.602], [8.543, 8.26, 6.439], [1.026, 4.237, 6.745], [2.181, 7.632, 10.899], [2.226, 5.103, 14.526], [4.233, 2.712, 5.22], [7.424, 0.163, 13.437], [5.255, 3.833, 5.835], [6.055, 8.474, 13.077], [6.74, 0.738, 23.789], [6.897, 2.619, 19.753], [6.743, 4.238, 23.799], [1.488, 0.736, 23.79], [5.829, 0.641, 20.137], [2.784, 9.479, 23.421], [0.326, 7.074, 15.369], [6.898, 5.913, 19.578], [9.51, 2.486, 22.03], [9.832, 2.692, 13.511], [6.351, 9.126, 15.425], [7.931, 5.407, 17.914], [9.181, 7.738, 23.842], [6.788, 5.985, 21.838], [1.222, 5.494, 16.175], [2.918, 4.276, 19.931], [6.784, 9.488, 21.832], [1.736, 5.947, 19.641], [8.481, 2.287, 18.534], [2.926, 7.62, 19.396], [5.666, 7.711, 20.228], [6.789, 2.495, 21.836], [8.663, 8.26, 13.996], [9.458, 4.197, 18.467], [1.536, 5.982, 21.838], [2.786, 2.482, 23.423], [6.74, 7.739, 23.791], [6.926, 9.257, 19.774], [8.251, 7.61, 19.684], [8.036, 9.485, 23.416], [4.256, 9.481, 22.03], [0.122, 0.736, 22.316], [8.037, 2.484, 23.42], [5.978, 9.013, 18.052], [8.037, 5.985, 23.423], [2.785, 5.98, 23.425], [0.122, 7.735, 22.317], [3.93, 7.732, 23.848], [1.753, 2.586, 19.732], [3.934, 4.23, 23.85], [5.191, 6.073, 18.333], [5.371, 7.732, 22.32], [5.605, 4.226, 20.075], [4.259, 5.983, 22.037], [0.309, 8.311, 13.801], [1.488, 7.732, 23.793], [0.125, 4.236, 22.32], [8.883, 7.81, 16.949], [1.888, 9.458, 19.697], [9.181, 0.733, 23.841], [9.508, 9.486, 22.024], [1.385, 1.188, 15.195], [3.929, 0.727, 23.843], [1.539, 2.492, 21.836], [2.979, 0.838, 20.219], [0.348, 4.271, 20.113], [0.396, 0.767, 20.09], [4.295, 4.148, 18.203], [5.376, 4.235, 22.324], [10.031, 4.513, 16.401], [9.947, 0.859, 18.191], [8.125, 4.274, 20.093], [4.261, 2.485, 22.036], [1.535, 9.483, 21.834], [9.184, 4.233, 23.844], [5.37, 0.733, 22.318], [6.898, 5.41, 15.09], [4.623, 8.679, 14.831], [1.492, 4.235, 23.798], [0.503, 7.804, 20.212], [9.509, 5.985, 22.034], [2.012, 9.111, 14.532], [3.109, 2.311, 18.209], [8.748, 6.112, 15.433], [3.371, 5.432, 13.196], [4.028, 7.723, 16.47], [4.2, 0.931, 18.843], [4.752, 4.426, 13.46], [4.167, 7.162, 13.278], [9.762, 7.881, 18.558], [3.966, 0.056, 15.048], [2.511, 5.297, 17.702], [5.529, 2.356, 18.336], [4.494, 7.853, 18.185], [9.444, 5.364, 13.532], [10.161, 1.204, 14.544], [4.81, 3.938, 16.301], [6.704, 2.563, 13.968], [0.464, 2.6, 18.136], [3.509, 9.805, 18.344], [5.878, 4.019, 14.846], [8.407, 10.057, 18.631], [7.842, 9.57, 16.565], [0.472, 9.435, 18.212]]}, "structure_after_r2SCAN": {"cell_angstrom": [10.5, 10.5, 29.0], "elements": "O O Si O O Si O Si Si O O O Si O O O O O O O O O O Si O O O O O Si Si O Si Si O O O O Si O O O O Si Si O Si Si Si O O Si Si O Si O O O Si O O O Si O Si O O Si O O O Si O O Hf O O O Hf O Hf O O O O O O Hf O O Hf O O O O O Hf O Hf O Hf O Hf O Hf Hf O Hf Hf Hf O Hf O O Hf O O Hf O Hf O Hf O O O O O O O O Hf Hf O Hf O O O O Hf O Hf O O O O O In Ti O Ti O O Ti O O O Ti O Ti O O O O Ti O In O", "tags": "10111001000001111011110001100110010111100010001010000010110100100001101012122121121112211211112112221122221222212121212211221221111211122221121211111111111111111111111", "positions_angstrom": [[6.274, 7.244, 10.922], [4.267, 9.809, 8.758], [6.667, 1.448, 12.75], [7.279, 1.622, 11.262], [2.636, 0.565, 12.877], [1.011, 0.326, 6.711], [6.202, 9.382, 6.838], [7.674, 9.098, 13.037], [4.406, 6.244, 7.18], [1.91, 1.123, 5.61], [3.037, 5.492, 7.571], [6.726, 3.792, 5.15], [10.164, 8.204, 6.598], [1.243, 6.429, 9.953], [10.463, 10.184, 13.376], [0.569, 5.912, 18.016], [8.583, 3.83, 11.372], [7.624, 4.59, 7.568], [1.95, 8.988, 10.07], [1.412, 7.51, 12.226], [5.078, 1.309, 12.406], [3.126, 0.818, 10.392], [8.337, 10.475, 7.829], [10.288, 6.881, 9.14], [7.386, 8.302, 8.877], [1.703, 3.908, 9.243], [8.15, 8.947, 11.478], [5.408, 3.419, 7.432], [9.9, 5.67, 8.134], [3.849, 0.442, 11.833], [5.012, 7.879, 11.828], [10.489, 1.35, 7.417], [3.357, 1.663, 6.136], [1.59, 4.74, 10.591], [8.288, 2.269, 6.497], [9.528, 0.298, 15.99], [2.964, 4.861, 11.341], [0.462, 4.34, 11.585], [7.695, 7.837, 10.39], [9.252, 4.658, 5.646], [2.946, 2.609, 7.417], [0.332, 9.541, 5.985], [3.766, 7.244, 10.792], [2.288, 4.052, 7.746], [7.985, 3.82, 6.178], [8.599, 2.178, 9.132], [7.8, 2.844, 10.389], [4.647, 9.438, 7.217], [2.783, 10.159, 9.302], [0.233, 6.815, 5.963], [1.908, 10.267, 7.935], [6.268, 4.406, 8.421], [8.918, 1.454, 7.735], [4.84, 5.424, 5.814], [9.688, 3.994, 12.57], [10.433, 8.205, 8.213], [4.402, 9.424, 11.708], [6.545, 3.741, 9.834], [7.622, 9.087, 7.492], [9.098, 6.956, 10.23], [4.16, 0.255, 6.364], [5.475, 5.844, 8.388], [2.531, 0.111, 14.438], [4.175, 7.852, 6.97], [10.364, 5.351, 6.602], [8.543, 8.26, 6.439], [1.026, 4.237, 6.745], [2.221, 7.628, 10.855], [2.534, 4.862, 14.308], [4.233, 2.712, 5.22], [7.505, 0.178, 13.337], [5.255, 3.833, 5.835], [6.173, 8.43, 13.082], [7.252, 0.383, 23.51], [7.35, 2.265, 19.472], [7.255, 3.882, 23.52], [2.001, 0.381, 23.511], [6.345, 0.292, 19.814], [3.296, 9.123, 23.142], [0.66, 6.809, 15.195], [7.354, 5.558, 19.318], [10.022, 2.131, 21.751], [9.935, 2.574, 13.342], [6.398, 9.406, 15.411], [8.364, 4.976, 17.612], [9.693, 7.383, 23.563], [7.3, 5.629, 21.558], [1.556, 5.237, 15.973], [3.381, 3.928, 19.645], [7.297, 9.133, 21.553], [2.181, 5.614, 19.354], [8.97, 1.875, 18.349], [3.405, 7.272, 19.168], [6.148, 7.346, 19.964], [7.301, 2.139, 21.556], [8.748, 8.37, 14.037], [9.942, 3.765, 18.256], [2.048, 5.627, 21.558], [3.299, 2.127, 23.144], [7.252, 7.384, 23.512], [7.439, 8.882, 19.503], [8.733, 7.214, 19.465], [8.548, 9.129, 23.137], [4.768, 9.125, 21.751], [0.634, 0.381, 22.037], [8.549, 2.129, 23.141], [6.555, 8.492, 17.784], [8.549, 5.63, 23.144], [3.297, 5.624, 23.146], [0.634, 7.38, 22.038], [4.442, 7.377, 23.568], [2.23, 2.216, 19.456], [4.447, 3.875, 23.57], [5.656, 5.699, 18.062], [5.883, 7.377, 22.041], [6.08, 3.887, 19.829], [4.771, 5.627, 21.758], [0.424, 8.195, 13.802], [2.0, 7.376, 23.514], [0.637, 3.88, 22.041], [9.231, 7.467, 16.752], [2.39, 9.123, 19.424], [9.693, 0.377, 23.562], [10.02, 9.131, 21.745], [1.46, 1.123, 15.126], [4.441, 0.372, 23.564], [2.051, 2.137, 21.557], [3.49, 0.497, 19.943], [0.83, 3.916, 19.844], [0.912, 0.39, 19.805], [4.707, 3.816, 17.951], [5.888, 3.879, 22.045], [10.443, 4.124, 16.2], [10.431, 0.463, 17.87], [8.592, 3.934, 19.812], [4.773, 2.129, 21.757], [2.047, 9.128, 21.554], [9.696, 3.878, 23.564], [5.882, 0.377, 22.038], [6.965, 5.478, 14.993], [4.797, 8.683, 14.782], [2.004, 3.88, 23.519], [0.974, 7.492, 19.924], [10.021, 5.63, 21.754], [2.062, 9.043, 14.529], [3.565, 1.951, 17.928], [8.937, 5.628, 15.563], [3.584, 5.403, 12.992], [4.388, 7.432, 16.275], [4.691, 0.601, 18.551], [5.033, 4.477, 13.137], [4.234, 7.188, 13.202], [10.202, 7.612, 18.325], [4.011, 0.005, 15.046], [2.91, 4.999, 17.459], [5.991, 2.073, 18.037], [4.968, 7.468, 17.956], [9.455, 5.208, 13.573], [10.27, 1.083, 14.374], [4.986, 3.696, 16.003], [6.934, 2.607, 13.825], [0.92, 2.226, 17.888], [4.06, 9.441, 18.117], [6.046, 4.044, 14.609], [9.0, 9.59, 18.435], [8.167, 9.16, 16.226], [1.012, 9.095, 17.895]]}, "run_times": ["melt and quench of 2 cells with the learned potential PET-MAD, 64 runs (167 atoms): 2,274 to 6,223 s each on 4 vCPUs (AMD EPYC, Intel Xeon).", "r²SCAN relaxation, 128 runs (167 atoms): 106 to 886 s each on 16 vCPUs (AMD EPYC, Intel Xeon).", "HSE06 single point, 4 runs (167 atoms): 436 to 831 s each on 16 vCPUs (AMD EPYC, Intel Xeon)."]}